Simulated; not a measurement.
{"series": "A metal's adatom takes a ligand from the terrace and desorbs (the metal and its face: Ta on Ta(110); the element that it takes: Cl; the atoms of that element that it already has: 2; the atoms of that element on the cell's terrace: 6)", "what_changes": "its other ligands, which are O atoms", "about": "These values are gathered from the members' own records, and the series may have further members that aren't given here. A pair of members is compared in the methods that have both. The methods disagree on it if two put it in opposite orders, each by more than any stated margin, and it's otherwise too close to tell if one is within that margin. Signs are counted likewise. A percentage is null where the mean size is within the margin. Agreement between methods doesn't show that they're right.", "quantities": [{"quantity": "the barrier to the ligand's uptake, from the lowest earlier minimum, in eV", "methods_and_checks": ["Plane-wave PAW DFT on slabs in the DFT code, with no zero-point terms. A learned potential proposed the structures, r²SCAN+rVV10 converged them, and any other method is a single point on those. This sort of step hasn't been checked against measurements. In a related check of 14 measured bonds of H, O, Cl and I atoms to metals, r²SCAN+rVV10 overbound by a mean 12% (28% in the four with a halogen), where RPBE erred by 5%. RPBE has no dispersion term, so can put a state that dispersion binds, as it does a large adsorbed molecule, far too high. The methods' agreement is therefore also counted without it. Each member's path starts from just one arrangement. So a difference of several tenths of an eV, or as much as a barrier itself, may only reflect the side from which the ligand comes, or a missed path."], "members": [{"member": "0", "note": "Its own record lists a doubt. The new bond forms over another saddle than the barrier's, which r²SCAN+rVV10 puts at +0.49 eV from the surface before the step.", "r²SCAN+rVV10": 0.78, "rev-vdW-DF2": 0.69, "RPBE": 0.71}, {"member": "1", "note": "The barrier counts from before a move of 1.8 Å to the path's start, whose own saddle wasn't located. ", "r²SCAN+rVV10": 0.66, "rev-vdW-DF2": 0.54, "RPBE": 0.57}], "agreement": {"margin": 0.03, "all methods but RPBE": {"on_each_member's_sign": {"agree": 2, "disagree": 0}, "on_each_pair's_order": {"agree": 1, "disagree": 0}}, "all methods": {"on_each_member's_sign": {"agree": 2, "disagree": 0}, "on_each_pair's_order": {"agree": 1, "disagree": 0}}, "rev-vdW-DF2 against r²SCAN+rVV10": {"on_each_member's_sign": {"agree": 2, "disagree": 0}, "on_each_pair's_order": {"agree": 1, "disagree": 0}, "mean_difference": -0.105, "mean_absolute_difference_as_percent_of_the_mean_size": 14.6, "mean_absolute_difference_in_changes_between_members_as_percent_of_their_mean_size": 25.0}, "RPBE against r²SCAN+rVV10": {"on_each_member's_sign": {"agree": 2, "disagree": 0}, "on_each_pair's_order": {"agree": 1, "disagree": 0}, "mean_difference": -0.08, "mean_absolute_difference_as_percent_of_the_mean_size": 11.1, "mean_absolute_difference_in_changes_between_members_as_percent_of_their_mean_size": 16.7}}}, {"quantity": "the reaction energy of the ligand's uptake, to the lowest adsorbed product found, in eV", "methods_and_checks": ["Plane-wave PAW DFT on slabs in the DFT code, with no zero-point terms. A learned potential proposed the structures, r²SCAN+rVV10 converged them, and any other method is a single point on those. This sort of step hasn't been checked against measurements. In a related check of 14 measured bonds of H, O, Cl and I atoms to metals, r²SCAN+rVV10 overbound by a mean 12% (28% in the four with a halogen), where RPBE erred by 5%. RPBE has no dispersion term, so can put a state that dispersion binds, as it does a large adsorbed molecule, far too high. The methods' agreement is therefore also counted without it."], "members": [{"member": "0", "note": "Its own record lists a doubt.", "r²SCAN+rVV10": 0.34, "rev-vdW-DF2": 0.39, "RPBE": 0.58}, {"member": "1", "r²SCAN+rVV10": 0.4, "rev-vdW-DF2": 0.31, "RPBE": 0.42}], "agreement": {"margin": 0.03, "all methods but RPBE": {"on_each_member's_sign": {"agree": 2, "disagree": 0}, "on_each_pair's_order": {"agree": 0, "disagree": 1}}, "all methods": {"on_each_member's_sign": {"agree": 2, "disagree": 0}, "on_each_pair's_order": {"agree": 0, "disagree": 1}}, "rev-vdW-DF2 against r²SCAN+rVV10": {"on_each_member's_sign": {"agree": 2, "disagree": 0}, "on_each_pair's_order": {"agree": 0, "disagree": 1}, "mean_difference": -0.02, "mean_absolute_difference_as_percent_of_the_mean_size": 18.9, "mean_absolute_difference_in_changes_between_members_as_percent_of_their_mean_size": 233.3}, "RPBE against r²SCAN+rVV10": {"on_each_member's_sign": {"agree": 2, "disagree": 0}, "on_each_pair's_order": {"agree": 0, "disagree": 1}, "mean_difference": 0.13, "mean_absolute_difference_as_percent_of_the_mean_size": 35.1, "mean_absolute_difference_in_changes_between_members_as_percent_of_their_mean_size": 366.7}}}, {"quantity": "the desorption energy of the lowest adsorbed product found, in eV", "methods_and_checks": ["Plane-wave PAW DFT on slabs in the DFT code, with no zero-point terms. A learned potential proposed the structures, r²SCAN+rVV10 converged them, and any other method is a single point on those. This sort of step hasn't been checked against measurements. In a related check of 14 measured bonds of H, O, Cl and I atoms to metals, r²SCAN+rVV10 overbound by a mean 12% (28% in the four with a halogen), where RPBE erred by 5%. RPBE has no dispersion term, so can put a state that dispersion binds, as it does a large adsorbed molecule, far too high. The methods' agreement is therefore also counted without it."], "members": [{"member": "0", "note": "Its own record lists a doubt.", "r²SCAN+rVV10": 4.82, "rev-vdW-DF2": 4.52, "RPBE": 2.6}, {"member": "1", "r²SCAN+rVV10": 4.27, "rev-vdW-DF2": 3.63, "RPBE": 1.55}], "agreement": {"margin": 0.03, "all methods but RPBE": {"on_each_member's_sign": {"agree": 2, "disagree": 0}, "on_each_pair's_order": {"agree": 1, "disagree": 0}}, "all methods": {"on_each_member's_sign": {"agree": 2, "disagree": 0}, "on_each_pair's_order": {"agree": 1, "disagree": 0}}, "rev-vdW-DF2 against r²SCAN+rVV10": {"on_each_member's_sign": {"agree": 2, "disagree": 0}, "on_each_pair's_order": {"agree": 1, "disagree": 0}, "mean_difference": -0.47, "mean_absolute_difference_as_percent_of_the_mean_size": 10.3, "mean_absolute_difference_in_changes_between_members_as_percent_of_their_mean_size": 61.8}, "RPBE against r²SCAN+rVV10": {"on_each_member's_sign": {"agree": 2, "disagree": 0}, "on_each_pair's_order": {"agree": 1, "disagree": 0}, "mean_difference": -2.47, "mean_absolute_difference_as_percent_of_the_mean_size": 54.3, "mean_absolute_difference_in_changes_between_members_as_percent_of_their_mean_size": 90.9}}}, {"quantity": "the reaction energy, to the product in the gas, in eV", "methods_and_checks": ["Plane-wave PAW DFT on slabs in the DFT code, with no zero-point terms. A learned potential proposed the structures, r²SCAN+rVV10 converged them, and any other method is a single point on those. This sort of step hasn't been checked against measurements. In a related check of 14 measured bonds of H, O, Cl and I atoms to metals, r²SCAN+rVV10 overbound by a mean 12% (28% in the four with a halogen), where RPBE erred by 5%. RPBE has no dispersion term, so can put a state that dispersion binds, as it does a large adsorbed molecule, far too high. The methods' agreement is therefore also counted without it."], "members": [{"member": "0", "note": "Its own record lists a doubt.", "r²SCAN+rVV10": 5.16, "rev-vdW-DF2": 4.91, "RPBE": 3.18}, {"member": "1", "r²SCAN+rVV10": 4.67, "rev-vdW-DF2": 3.94, "RPBE": 1.97}], "agreement": {"margin": 0.03, "all methods but RPBE": {"on_each_member's_sign": {"agree": 2, "disagree": 0}, "on_each_pair's_order": {"agree": 1, "disagree": 0}}, "all methods": {"on_each_member's_sign": {"agree": 2, "disagree": 0}, "on_each_pair's_order": {"agree": 1, "disagree": 0}}, "rev-vdW-DF2 against r²SCAN+rVV10": {"on_each_member's_sign": {"agree": 2, "disagree": 0}, "on_each_pair's_order": {"agree": 1, "disagree": 0}, "mean_difference": -0.49, "mean_absolute_difference_as_percent_of_the_mean_size": 10.0, "mean_absolute_difference_in_changes_between_members_as_percent_of_their_mean_size": 98.0}, "RPBE against r²SCAN+rVV10": {"on_each_member's_sign": {"agree": 2, "disagree": 0}, "on_each_pair's_order": {"agree": 1, "disagree": 0}, "mean_difference": -2.34, "mean_absolute_difference_as_percent_of_the_mean_size": 47.6, "mean_absolute_difference_in_changes_between_members_as_percent_of_their_mean_size": 146.9}}}]}